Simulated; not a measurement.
{"formula": "LuRh2", "space_group": "Fd-3m", "property": "relaxed structure and ground state", "method": {"name": "rVV10", "program": "VASP 6.6.1", "in_general": "The crystal is relaxed with density functional theory in VASP, a plane-wave PAW code, using rVV10, a nonlocal van der Waals functional, with spin. DFT starts from a learned potential's guess (PET-MAD or PET-OMat) where that lies near the starting structure, and from the starting structure too where the guess goes far. A few collinear magnetic orders are tried wherever a moment survives, and the relaxation keeps the starting symmetry unless such an order lowers it. All this is at 0 K, for perfectly ordered crystals, without zero-point energy, spin–orbit coupling or a Hubbard U. VASP gives the energies, forces and stresses, and our own optimiser moves the atoms and the cell, with the stress corrected for the finite cutoff."}, "values": {"volume_Å3_per_atom": 17.76, "density_g_per_cm3": 11.87, "formation_energy_eV_per_atom": -0.724, "band_gap_eV": 0.0, "magnetic_order": "none"}, "structure": {"origin_choice": 2, "cell": {"a": 7.526}, "sites": [["Lu", "8a", 0.125, 0.125, 0.125], ["Rh", "16d", 0.5, 0.5, 0.5]], "relaxed_in": "rVV10", "starting_structure": "a measured one from the Crystallography Open Database", "before_relaxation": {"space_group": "Fd-3m", "origin_choice": 2, "cell": {"a": 7.416}, "sites": [["Lu", "8a", 0.125, 0.125, 0.125], ["Rh", "16d", 0.5, 0.5, 0.5]]}}, "measured": ["Measured at an unlisted temperature: a = 7.416 Å (Transactions of the Metallurgical Society of AIME 236, 1509, 1966; COD 1537888). The relaxed volume is 4.5% larger."], "notes_on_the_results": {"notes": ["Relaxed LuRh₂: space group Fd-3m, 6 atoms in the primitive cell, 17.76 Å³ per atom, 11.87 g/cm³", "Neighbours: Lu has 12 Rh at 3.12 Å and 4 Lu at 3.26 Å. Rh has 6 Rh at 2.66 Å and 6 Lu at 3.12 Å [icosahedron].", "Formation energy: −0.724 eV per atom, from hcp Lu (space group P6_3/mmc) and fcc Rh (space group Fm-3m).", "Magnetism: no moments. No lower state came from starting with parallel spins.", "Band gap (rVV10): none, so it is a metal. The density of states at the Fermi level, averaged over about 0.1 eV, is 0.59 per eV per atom."]}, "run_times": {"this_calculation": ["VASP, rVV10 single point, 4 runs (6 atoms): from 36 s (4×4×4 k-mesh, spin-polarised, light settings) to 66 s (6×6×6 k-mesh, spin-polarised, light settings) on 16 vCPUs (Intel Xeon), summing to 3.5 min.", "The learned potential PET-OMat, finite-difference Hessian to precondition DFT's relaxation (6 atoms): 8 s on 4 vCPUs (Intel Xeon).", "VASP, rVV10 relaxation (6 atoms, 6×6×6 k-mesh, 3 steps): 94 s on 16 vCPUs (AMD EPYC).", "VASP, rVV10 single point with band energies (6 atoms, 432 k-points, bands at 45 k-points): 61 s on 16 vCPUs (Intel Xeon).", "Together these used 99 vCPU-minutes."]}}